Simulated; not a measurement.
{"formula": "Ag3Sn4", "space_group": "C2/m", "property": "electric field gradients and quadrupole couplings", "method": {"name": "r²SCAN", "program": "dft", "known_error": "In our tests on 74 crystals, 83 quadrupole couplings of various elements lay typically 10% from the measured ones, and within 25% four times in five, though small ones can be far off."}, "notes": ["The gradients are for atoms at rest. Vzz is the tensor's principal value of largest size. A site's number counts its element's sites in the structure's order.", "Spin–orbit coupling is left out, which can move the gradients at and beside Sn. In our tests it moved some heavy elements' by next to nothing, and Bi's in Bi₂Se₃ by over half.", "The remaining notes are on the crystal's structure and ground state.", "r²SCAN puts grey tin, the reference for Sn, about 0.1 eV per atom too far below white tin, the metal (against the real difference in Mehl et al., arXiv:2010.07168). So a metal's formation energy can be about 0.1 eV too high for each Sn atom, as our fit to measured intermetallics also finds, with a wide scatter. That changes its energy above the hull only where elemental Sn is a competing phase."], "caution": "Some of these results are doubtful; see the notes after them.", "values": {"sites": {"Ag1": {"Vzz_1e21_V_per_m2": -1.2, "asymmetry": 0.36, "Vzz_axis": "at 74° to its shortest bond (to Sn)"}, "Ag2": {"Vzz_1e21_V_per_m2": 1.22, "asymmetry": 0.04, "Vzz_axis": "towards a neighbouring Sn"}, "Sn1": {"Vzz_1e21_V_per_m2": -5.61, "asymmetry": 0.16}, "Sn2": {"Vzz_1e21_V_per_m2": 6.64, "asymmetry": 0.02}}}, "structure": {"cell": {"a": 13.237, "b": 4.437, "c": 5.873, "beta": 107.9}, "sites": [["Ag", "2a", 0, 0, 0], ["Ag", "4i", 0.2147, 0, 0.3364], ["Sn", "4i", 0.1752, 0, 0.8186], ["Sn", "4i", 0.4402, 0, 0.6772]], "relaxed_in": "r²SCAN", "starting_structure": "a calculated one from the Alexandria database"}, "ground_state": {"method": "r²SCAN", "program": "dft", "energy_above_hull_meV_per_atom": 108, "magnetic_order": "none"}, "notes_on_the_results": {"notes": ["At Ag1, a coarser mesh of k-points changes the gradient by 11%.", "At Ag2, a coarser mesh of k-points changes the gradient by 6%.", "By Löwdin's projections, Ag1's d orbitals hold 9.75 electrons, and dxy + dx²−y² − (dxz + dyz)/2 − dz² is −0.02, with z along the axis of Vzz; Ag2's d orbitals hold 9.78 electrons, and dxy + dx²−y² − (dxz + dyz)/2 − dz² is +0.01, with z along the axis of Vzz. These counts move charge from anions to cations, so they compare only between sites with like neighbours, and to about 0.03 electron. A positive imbalance makes Vzz more positive, but uneven p orbitals, which aren't counted, often outweigh it.", "At Sn1 and Sn2, a coarser mesh of k-points may change the gradient by up to a quarter, or by 0.04 × 10²¹ V/m² where it is small."]}, "run_times": {"this_property": ["r²SCAN single point with electric field gradients, 2 runs (7 atoms): 15 s (1,296 k-points) and 27 s (2,646 k-points) on 16 vCPUs (AMD EPYC).", "r²SCAN single point (7 atoms, 576 k-points): 14 s on 16 vCPUs (AMD EPYC).", "Together these used 15 vCPU-minutes."]}}